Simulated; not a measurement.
{"material": "amorphous Ga₀.₆Al₀.₄O₁.₅ on monolayer MoTe₂", "family": "amorphous insulators on monolayer channels", "design": {"channel": "MoTe2", "host": "Ga", "guest": "Al", "share": 0.4, "nitrogen": 0}, "what": "one periodic stack of amorphous Ga₀.₆Al₀.₄O₁.₅ and monolayer MoTe₂, with two interfaces", "formula": "Al27Ga41Mo12H8O106Te24", "method": "A stack is periodic, with one perfect trigonal prismatic sheet of 12 formula units between the two faces of a film of the insulator. The film was melted and quenched alone by the learned potential PET-MAD, with every mass set to 25 u, and four hydrogens on each face, which extra anions balance (two H₂O in an oxide). Restraints kept it within 21 Å, the anions apart, and each hydrogen on an anion near its face. That potential, with D3's dispersion, laid the sheet on the film and set the stack's height. Then r²SCAN+rVV10 relaxed its atoms for up to about eight steps at Γ, and r²SCAN at one other k-point lined up the sheet and the film's middle by the potentials at their atoms. The insulator's edges are medians over 6 cells of the glass alone, which PET-MAD quenched and r²SCAN relaxed. They are from PBE0 with 1/ε∞ of exact exchange, in one snapshot of PET-MAD's zero-point and 300 K vibrations. The sheet is cut from the 2H crystal, as r²SCAN+rVV10 relaxes that. Its edges are the free sheet's in HSE06, each moved as spin–orbit coupling moves r²SCAN's. The code is our DFT code, but for the crystal, the spin–orbit shifts and the glass's ε∞, which are VASP's.", "check_against_measurements": {"summary": "This method failed its check, against 20 barriers for holes by photoemission on MoS₂ and WS₂ of one or more layers. A change of insulator was 1.31 eV off (root mean square), where 0.5 was allowed and predicting no change gives 1.28. The values were 1.0 eV off, and the worst, one each of TiO₂ and ZnO, 2.5 eV. Three changes of channel on silica were 0.95 eV off, against 0.57. Six conduction edges by internal photoemission were from 0.4 eV too low to 1.4 eV too high. These figures are from before hydrogen was tethered to the anions in the melt. The channel's gap, which the barrier for electrons subtracts, is unchecked, as are the density, the permittivity and the bonds.", "properties": {}}, "caveats": ["The barriers rest on the dipoles of the film's faces, which the potential and the assumed amount of hydrogen set, and the standard errors leave that out. The potential feels no long-range field, and nothing keeps a film unpolarised. So a stack's barriers are for the film's middle, between faces whose own can differ by 2 eV. An insulator that is grown on a sheet may meet it quite differently, and its screening of the sheet's gap isn't included.", "A stack has a gap if r²SCAN gives it over 0.3 eV at its one k-point. The others are averaged in, and the mean is unsound if they are the majority.", "By our own rule, a cell is partly crystallised if its cations' strongest Bragg peak is over half a perfect crystal's. Glassy ones have 0.15 to 0.4 of it, and some lie between.", "The hybrid's gaps of these glasses can miss those of real films by about 2 eV either way. Silica's is 9.9 eV against a measured 8.9 (Afanas'ev and Stesmans, 2000).", "The quick quench leaves defects in some films, such as molecules of water, or silicon with under four anions."], "this_stack": {"electron_barrier_ev": 0.754, "hole_barrier_ev": 3.257, "r2scan_gap_at_one_k_point_ev": 1.529}, "mean_of_all_stacks": {"electron_barrier_ev": 0.265, "hole_barrier_ev": 3.745, "percent_with_a_gap": 100.0}, "partly_crystallised": false, "strongest_bragg_peak_of_the_cations": 0.139, "closest_pair_across_without_hydrogen": {"atoms": "Te–O", "angstrom": 3.31}, "hydrogens_on_no_anion": 0, "oxygens_with_two_or_more_hydrogens": 0, "quench_ps": 15.0, "structure_from_learned_potential": {"lattice_angstrom": [[12.271, 0.0, 0.0], [-6.135, 10.627, 0.0], [0.0, 0.0, 27.216]], "sites_fractional": [["Mo", 0.1794, 0.6808, 0.0684], ["Te", 0.8486, 0.3508, 0.0017], ["Te", 0.8464, 0.3486, 0.1344], ["Mo", 0.3473, 0.0159, 0.0684], ["Te", 0.0129, 0.6817, 0.0027], ["Te", 0.0129, 0.6815, 0.1348], ["Mo", 0.1818, 0.1827, 0.0692], ["Te", 0.8475, 0.8489, 0.0018], ["Te", 0.8452, 0.849, 0.1337], ["Mo", 0.3456, 0.5144, 0.0677], ["Te", 0.0174, 0.1838, 0.0029], ["Te", 0.0131, 0.182, 0.1342], ["Mo", 0.5132, 0.848, 0.0676], ["Te", 0.179, 0.5148, 0.0018], ["Te", 0.1802, 0.5146, 0.1345], ["Mo", 0.5135, 0.3495, 0.0684], ["Te", 0.18, 0.0154, 0.0029], ["Te", 0.1806, 0.015, 0.1348], ["Mo", 0.6796, 0.6818, 0.0674], ["Te", 0.3462, 0.3478, 0.0022], ["Te", 0.3481, 0.3505, 0.135], ["Mo", 0.8482, 0.0168, 0.0674], ["Te", 0.5122, 0.6811, 0.0015], ["Te", 0.5129, 0.6803, 0.1332], ["Mo", 0.6813, 0.1851, 0.067], ["Te", 0.3458, 0.848, 0.0024], ["Te", 0.3469, 0.8485, 0.1338], ["Mo", 0.8465, 0.5154, 0.0686], ["Te", 0.5125, 0.1823, 0.0019], ["Te", 0.5147, 0.1833, 0.1342], ["Mo", 0.0133, 0.8488, 0.0687], ["Te", 0.6803, 0.5146, 0.0021], ["Te", 0.6797, 0.5163, 0.1343], ["Mo", 0.0136, 0.3492, 0.0683], ["Te", 0.6798, 0.0156, 0.0019], ["Te", 0.6821, 0.0191, 0.1319], ["Al", 0.8521, 0.5105, 0.3225], ["Ga", 0.5991, 0.4236, 0.5566], ["O", 0.2419, 0.5482, 0.8524], ["O", 0.8054, 0.7644, 0.4821], ["Al", 0.037, 0.6855, 0.7612], ["Al", 0.6207, 0.3513, 0.4478], ["Ga", 0.1499, 0.277, 0.5799], ["Ga", 0.6587, 0.5796, 0.2858], ["O", 0.0744, 0.8787, 0.3304], ["Ga", 0.6514, 0.2313, 0.6985], ["O", 0.321, 0.8085, 0.5362], ["O", 0.3903, 0.4297, 0.8156], ["Al", 0.2744, 0.773, 0.6741], ["O", 0.5177, 0.1264, 0.7406], ["Al", 0.3612, 0.7547, 0.3542], ["O", 0.8233, 0.6334, 0.3006], ["O", 0.0287, 0.2873, 0.2574], ["Al", 0.6601, 0.8463, 0.599], ["O", 0.9386, 0.4603, 0.2907], ["O", 0.9213, 0.5821, 0.7133], ["Ga", 0.439, 0.5538, 0.3162], ["Ga", 0.5687, 0.3042, 0.2904], ["Al", 0.6465, 0.6025, 0.4], ["O", 0.3648, 0.9333, 0.6561], ["Ga", 0.2183, 0.8764, 0.3272], ["O", 0.4216, 0.8214, 0.4123], ["Ga", 0.4546, 0.5294, 0.5856], ["O", 0.2528, 0.9829, 0.5785], ["O", 0.3516, 0.9708, 0.2831], ["O", 0.6594, 0.5041, 0.44], ["Al", 0.3701, 0.1302, 0.7268], ["Ga", 0.6359, 0.6846, 0.4993], ["O", 0.7634, 0.2408, 0.7455], ["O", 0.1314, 0.397, 0.3385], ["O", 0.3756, 0.6238, 0.5935], ["O", 0.1667, 0.5602, 0.5383], ["O", 0.204, 0.7227, 0.3482], ["Al", 0.8533, 0.4519, 0.5687], ["O", 0.1264, 0.392, 0.6179], ["O", 0.0197, 0.4263, 0.7097], ["O", 0.3494, 0.7613, 0.7873], ["O", 0.4168, 0.7754, 0.6846], ["O", 0.415, 0.1974, 0.3138], ["Al", 0.6264, 0.6472, 0.6787], ["O", 0.715, 0.0823, 0.8319], ["O", 0.7074, 0.9523, 0.4174], ["Ga", 0.3121, 0.8925, 0.803], ["O", 0.4185, 0.2923, 0.7337], ["Ga", 0.0493, 0.3172, 0.6766], ["Al", 0.3473, 0.9621, 0.5328], ["O", 0.6875, 0.9364, 0.6646], ["O", 0.6556, 0.3753, 0.6771], ["O", 0.5716, 0.8714, 0.2179], ["O", 0.289, 0.4923, 0.4363], ["O", 0.0361, 0.8054, 0.6456], ["O", 0.0184, 0.5425, 0.7931], ["O", 0.0212, 0.4614, 0.4049], ["O", 0.7881, 0.7475, 0.3832], ["O", 0.1503, 0.7652, 0.8173], ["O", 0.7544, 0.5151, 0.5852], ["O", 0.1019, 0.1466, 0.6269], ["O", 0.8752, 0.9178, 0.6938], ["Ga", 0.9853, 0.1326, 0.7779], ["O", 0.5298, 0.877, 0.5945], ["O", 0.9253, 0.4957, 0.628], ["O", 0.4705, 0.9789, 0.8325], ["O", 0.7733, 0.6559, 0.6778], ["O", 0.0052, 0.8154, 0.7528], ["Al", 0.8487, 0.2198, 0.8508], ["O", 0.8934, 0.2083, 0.9094], ["Al", 0.1634, 0.6895, 0.5121], ["Ga", 0.9723, 0.3453, 0.3132], ["Ga", 0.1359, 0.397, 0.407], ["Ga", 0.1224, 0.9825, 0.7666], ["O", 0.7113, 0.0843, 0.5437], ["O", 0.3274, 0.9883, 0.4719], ["Ga", 0.5132, 0.8542, 0.8262], ["O", 0.4195, 0.1785, 0.6601], ["Ga", 0.0869, 0.8625, 0.5858], ["Ga", 0.9636, 0.7859, 0.4946], ["O", 0.5742, 0.0767, 0.3676], ["Al", 0.4411, 0.7594, 0.5489], ["O", 0.082, 0.2247, 0.4142], ["Ga", 0.0002, 0.1985, 0.4736], ["O", 0.0314, 0.8597, 0.4354], ["Al", 0.5904, 0.832, 0.2772], ["O", 0.8372, 0.2132, 0.349], ["Ga", 0.8227, 0.8849, 0.4273], ["Ga", 0.0884, 0.1135, 0.3695], ["O", 0.6276, 0.1159, 0.6495], ["O", 0.0597, 0.7422, 0.5356], ["O", 0.7443, 0.2881, 0.5733], ["O", 0.8261, 0.3486, 0.8361], ["O", 0.5856, 0.6857, 0.2797], ["O", 0.0373, 0.1641, 0.5364], ["O", 0.8742, 0.0064, 0.4814], ["Al", 0.2433, 0.49, 0.5006], ["O", 0.4791, 0.0828, 0.5647], ["O", 0.6051, 0.4357, 0.2511], ["O", 0.2236, 0.1116, 0.4013], ["O", 0.157, 0.7102, 0.7182], ["Ga", 0.4213, 0.6631, 0.4318], ["Al", 0.3754, 0.1582, 0.3748], ["O", 0.7061, 0.3666, 0.3343], ["O", 0.5939, 0.3062, 0.5117], ["Ga", 0.5305, 0.9361, 0.6561], ["O", 0.8306, 0.9517, 0.5912], ["Al", 0.6209, 0.173, 0.5301], ["Al", 0.3803, 0.5697, 0.8263], ["O", 0.4804, 0.3931, 0.6071], ["Ga", 0.9208, 0.374, 0.7693], ["Ga", 0.1858, 0.321, 0.2918], ["Ga", 0.7893, 0.0412, 0.3594], ["Al", 0.9306, 0.9996, 0.5403], ["Al", 0.4962, 0.3508, 0.6712], ["O", 0.1414, 0.1642, 0.3083], ["O", 0.5965, 0.1625, 0.2658], ["O", 0.8988, 0.1902, 0.6388], ["O", 0.4567, 0.8365, 0.3044], ["O", 0.0824, 0.3747, 0.4807], ["Ga", 0.7256, 0.0468, 0.4764], ["Ga", 0.9256, 0.7543, 0.353], ["O", 0.9178, 0.4835, 0.5108], ["Ga", 0.912, 0.0465, 0.6485], ["O", 0.5003, 0.233, 0.4135], ["O", 0.5621, 0.5263, 0.3457], ["Al", 0.0385, 0.5676, 0.6777], ["O", 0.8568, 0.2078, 0.4604], ["Ga", 0.7999, 0.5258, 0.658], ["Ga", 0.4638, 0.7318, 0.7399], ["Ga", 0.4594, 0.9898, 0.4247], ["O", 0.3871, 0.6508, 0.4985], ["Ga", 0.3773, 0.4231, 0.7406], ["O", 0.7531, 0.3342, 0.4313], ["Ga", 0.6127, 0.0868, 0.7835], ["O", 0.966, 0.2612, 0.8033], ["Ga", 0.9264, 0.7981, 0.6913], ["Al", 0.082, 0.6257, 0.3956], ["Al", 0.3865, 0.0596, 0.6189], ["O", 0.9157, 0.9982, 0.3731], ["O", 0.1762, 0.641, 0.6368], ["O", 0.589, 0.9173, 0.7601], ["O", 0.9437, 0.6164, 0.3718], ["O", 0.5807, 0.0699, 0.4732], ["O", 0.0156, 0.1646, 0.7101], ["O", 0.5068, 0.4965, 0.6921], ["Ga", 0.528, 0.0124, 0.3039], ["O", 0.6048, 0.6869, 0.6195], ["Al", 0.7265, 0.9041, 0.7247], ["O", 0.3706, 0.5682, 0.7598], ["O", 0.5783, 0.6765, 0.4348], ["O", 0.1507, 0.6992, 0.4495], ["O", 0.0892, 0.0845, 0.8023], ["O", 0.8219, 0.9947, 0.776], ["O", 0.2868, 0.012, 0.7758], ["O", 0.2835, 0.4053, 0.5469], ["O", 0.2, 0.0714, 0.708], ["O", 0.2371, 0.343, 0.6985], ["Ga", 0.1839, 0.6286, 0.817], ["O", 0.6218, 0.7397, 0.7272], ["O", 0.3904, 0.6317, 0.3601], ["Ga", 0.9161, 0.3836, 0.4618], ["O", 0.3223, 0.9815, 0.3802], ["O", 0.0092, 0.9163, 0.5416], ["O", 0.3362, 0.4441, 0.272], ["Al", 0.211, 0.55, 0.5981], ["O", 0.5523, 0.5355, 0.5312], ["O", 0.6118, 0.7992, 0.5337], ["Ga", 0.1988, 0.9622, 0.4306], ["Ga", 0.7619, 0.1637, 0.6041], ["Al", 0.1649, 0.1824, 0.6873], ["O", 0.6964, 0.977, 0.3035], ["Ga", 0.7086, 0.2427, 0.3748], ["O", 0.5129, 0.7149, 0.8437], ["H", 0.3608, 0.0564, 0.2854], ["H", 0.4854, 0.8355, 0.2078], ["H", 0.6807, 0.1897, 0.2543], ["H", 0.9827, 0.1981, 0.2509], ["H", 0.8759, 0.429, 0.8518], ["H", 0.773, 0.017, 0.7996], ["H", 0.8366, 0.129, 0.9244], ["H", 0.3828, 0.361, 0.8349]]}, "structure_after_r2scan": {"lattice_angstrom": [[12.271, 0.0, 0.0], [-6.135, 10.627, 0.0], [0.0, 0.0, 27.216]], "sites_fractional": [["Mo", 0.2364, 0.6671, 0.0692], ["Te", 0.9064, 0.3389, 0.0034], ["Te", 0.9047, 0.3365, 0.1355], ["Mo", 0.4049, 0.0035, 0.0688], ["Te", 0.0712, 0.6693, 0.0032], ["Te", 0.0715, 0.6695, 0.1359], ["Mo", 0.2398, 0.1703, 0.0697], ["Te", 0.9061, 0.8361, 0.0033], ["Te", 0.9063, 0.837, 0.1356], ["Mo", 0.4044, 0.5029, 0.07], ["Te", 0.0744, 0.1711, 0.0031], ["Te", 0.0731, 0.1702, 0.1358], ["Mo", 0.5721, 0.8353, 0.0693], ["Te", 0.2382, 0.5019, 0.0031], ["Te", 0.2374, 0.5022, 0.1363], ["Mo", 0.5725, 0.3388, 0.0694], ["Te", 0.2386, 0.0036, 0.0031], ["Te", 0.2398, 0.0037, 0.1358], ["Mo", 0.7388, 0.67, 0.0697], ["Te", 0.4052, 0.3374, 0.0035], ["Te", 0.4058, 0.3369, 0.1364], ["Mo", 0.9079, 0.0037, 0.0691], ["Te", 0.5713, 0.6684, 0.0035], ["Te", 0.572, 0.6696, 0.136], ["Mo", 0.7401, 0.1704, 0.0686], ["Te", 0.4043, 0.835, 0.0032], ["Te", 0.4035, 0.8351, 0.1336], ["Mo", 0.9046, 0.5039, 0.0697], ["Te", 0.5725, 0.1713, 0.003], ["Te", 0.5734, 0.171, 0.1338], ["Mo", 0.0731, 0.8367, 0.0695], ["Te", 0.7389, 0.5043, 0.0033], ["Te", 0.7386, 0.5038, 0.1363], ["Mo", 0.0721, 0.3366, 0.0696], ["Te", 0.7384, 0.0014, 0.0039], ["Te", 0.7412, 0.0035, 0.1346], ["Al", 0.8351, 0.5162, 0.3211], ["Ga", 0.5877, 0.4246, 0.5558], ["O", 0.239, 0.555, 0.8527], ["O", 0.7938, 0.7632, 0.4827], ["Al", 0.0238, 0.6826, 0.7623], ["Al", 0.6065, 0.3469, 0.4458], ["Ga", 0.1406, 0.2792, 0.5795], ["Ga", 0.6427, 0.5954, 0.2825], ["O", 0.0586, 0.8838, 0.3297], ["Ga", 0.6395, 0.2322, 0.698], ["O", 0.3099, 0.8101, 0.536], ["O", 0.3936, 0.4428, 0.817], ["Al", 0.2627, 0.7719, 0.6754], ["O", 0.5052, 0.1293, 0.7393], ["Al", 0.3499, 0.7651, 0.3563], ["O", 0.8056, 0.6402, 0.2997], ["O", 0.0137, 0.2869, 0.2573], ["Al", 0.6497, 0.8481, 0.599], ["O", 0.9253, 0.4662, 0.2918], ["O", 0.9074, 0.5789, 0.7144], ["Ga", 0.4216, 0.5666, 0.3126], ["Ga", 0.5502, 0.3185, 0.2894], ["Al", 0.6301, 0.6049, 0.3983], ["O", 0.3517, 0.9329, 0.6567], ["Ga", 0.2, 0.8777, 0.3265], ["O", 0.41, 0.8295, 0.4145], ["Ga", 0.4445, 0.5319, 0.5852], ["O", 0.2418, 0.9823, 0.5782], ["O", 0.3263, 0.9747, 0.2797], ["O", 0.6342, 0.4953, 0.4349], ["Al", 0.3573, 0.1293, 0.7262], ["Ga", 0.6241, 0.6869, 0.499], ["O", 0.7469, 0.2401, 0.7484], ["O", 0.1159, 0.3992, 0.3379], ["O", 0.3642, 0.6249, 0.5936], ["O", 0.155, 0.5624, 0.5389], ["O", 0.1904, 0.7279, 0.3485], ["Al", 0.8406, 0.4515, 0.569], ["O", 0.1169, 0.393, 0.6184], ["O", 0.0041, 0.4218, 0.7108], ["O", 0.3354, 0.7603, 0.785], ["O", 0.4065, 0.776, 0.6854], ["O", 0.399, 0.2117, 0.3154], ["Al", 0.6134, 0.6484, 0.6792], ["O", 0.6966, 0.0618, 0.8337], ["O", 0.6983, 0.9556, 0.4174], ["Ga", 0.3047, 0.8899, 0.8018], ["O", 0.4026, 0.2914, 0.733], ["Ga", 0.0399, 0.3176, 0.6771], ["Al", 0.3373, 0.9641, 0.5319], ["O", 0.6776, 0.9371, 0.6632], ["O", 0.6431, 0.3756, 0.6774], ["O", 0.5728, 0.9636, 0.2375], ["O", 0.2756, 0.497, 0.4357], ["O", 0.0223, 0.8027, 0.6451], ["O", 0.0061, 0.5381, 0.7945], ["O", 0.0056, 0.4637, 0.404], ["O", 0.7743, 0.7494, 0.3843], ["O", 0.14, 0.7644, 0.8171], ["O", 0.7417, 0.5148, 0.5857], ["O", 0.0951, 0.15, 0.6268], ["O", 0.8641, 0.9168, 0.6925], ["Ga", 0.9765, 0.1277, 0.7767], ["O", 0.5182, 0.878, 0.5946], ["O", 0.9134, 0.4955, 0.6284], ["O", 0.4642, 0.9845, 0.8295], ["O", 0.76, 0.6552, 0.6784], ["O", 0.9922, 0.8124, 0.7529], ["Al", 0.8376, 0.2003, 0.8527], ["O", 0.9024, 0.1799, 0.9047], ["Al", 0.1527, 0.6913, 0.5118], ["Ga", 0.9572, 0.3479, 0.3117], ["Ga", 0.1224, 0.4019, 0.4063], ["Ga", 0.1127, 0.9781, 0.7662], ["O", 0.6999, 0.0855, 0.5434], ["O", 0.3166, 0.9903, 0.4713], ["Ga", 0.5422, 0.8871, 0.8297], ["O", 0.4073, 0.1791, 0.6594], ["Ga", 0.0758, 0.8628, 0.5859], ["Ga", 0.9527, 0.787, 0.4948], ["O", 0.5599, 0.0806, 0.3594], ["Al", 0.4298, 0.7609, 0.549], ["O", 0.0736, 0.2314, 0.4147], ["Ga", 0.9904, 0.2033, 0.4738], ["O", 0.0216, 0.861, 0.4361], ["Al", 0.5855, 0.8518, 0.2801], ["O", 0.8248, 0.2129, 0.3473], ["Ga", 0.8124, 0.8871, 0.4282], ["Ga", 0.0811, 0.1191, 0.371], ["O", 0.6177, 0.1157, 0.6503], ["O", 0.0481, 0.7419, 0.5359], ["O", 0.7316, 0.2877, 0.5744], ["O", 0.8118, 0.3283, 0.8413], ["O", 0.5615, 0.6964, 0.273], ["O", 0.0267, 0.167, 0.5364], ["O", 0.8632, 0.0081, 0.4821], ["Al", 0.231, 0.4924, 0.5001], ["O", 0.4682, 0.0843, 0.5644], ["O", 0.5875, 0.4493, 0.2495], ["O", 0.2135, 0.1156, 0.4035], ["O", 0.1423, 0.7069, 0.7187], ["Ga", 0.409, 0.6677, 0.4317], ["Al", 0.3613, 0.1602, 0.3747], ["O", 0.6891, 0.3737, 0.3331], ["O", 0.5852, 0.3086, 0.5107], ["Ga", 0.5186, 0.9352, 0.6565], ["O", 0.8208, 0.9535, 0.5909], ["Al", 0.6105, 0.1746, 0.5299], ["Al", 0.3791, 0.5818, 0.8263], ["O", 0.4689, 0.3947, 0.6069], ["Ga", 0.9095, 0.3703, 0.7722], ["Ga", 0.171, 0.3235, 0.2912], ["Ga", 0.7868, 0.0436, 0.3599], ["Al", 0.9212, 0.0024, 0.5403], ["Al", 0.4834, 0.3511, 0.6708], ["O", 0.1329, 0.1697, 0.3098], ["O", 0.5728, 0.1826, 0.2637], ["O", 0.8891, 0.1912, 0.6384], ["O", 0.4506, 0.8494, 0.309], ["O", 0.0701, 0.3791, 0.4807], ["Ga", 0.7146, 0.0488, 0.4759], ["Ga", 0.9089, 0.7593, 0.3512], ["O", 0.899, 0.4804, 0.51], ["Ga", 0.9033, 0.0478, 0.6479], ["O", 0.4848, 0.2176, 0.4151], ["O", 0.5478, 0.5435, 0.3424], ["Al", 0.0254, 0.5651, 0.6789], ["O", 0.8457, 0.2096, 0.4605], ["Ga", 0.7881, 0.526, 0.6585], ["Ga", 0.4535, 0.7396, 0.7431], ["Ga", 0.4538, 0.004, 0.4216], ["O", 0.3758, 0.6525, 0.4988], ["Ga", 0.3678, 0.4266, 0.7416], ["O", 0.7387, 0.332, 0.4275], ["Ga", 0.6024, 0.0909, 0.7816], ["O", 0.9475, 0.2494, 0.802], ["Ga", 0.9141, 0.7965, 0.6913], ["Al", 0.0654, 0.6279, 0.3947], ["Al", 0.3746, 0.0589, 0.6187], ["O", 0.913, 0.0022, 0.3779], ["O", 0.1646, 0.639, 0.6382], ["O", 0.5839, 0.9269, 0.7574], ["O", 0.9291, 0.6221, 0.3704], ["O", 0.5717, 0.0744, 0.4722], ["O", 0.0041, 0.1619, 0.7093], ["O", 0.4946, 0.4969, 0.6921], ["Ga", 0.5019, 0.0203, 0.2937], ["O", 0.5942, 0.6883, 0.6196], ["Al", 0.7161, 0.9044, 0.7229], ["O", 0.3628, 0.5722, 0.7601], ["O", 0.5652, 0.6786, 0.435], ["O", 0.1355, 0.697, 0.4494], ["O", 0.0809, 0.0819, 0.8015], ["O", 0.8135, 0.9874, 0.7749], ["O", 0.2766, 0.0085, 0.7745], ["O", 0.2727, 0.408, 0.5463], ["O", 0.1876, 0.0698, 0.7076], ["O", 0.223, 0.344, 0.7009], ["Ga", 0.1753, 0.6293, 0.8166], ["O", 0.6097, 0.7418, 0.7274], ["O", 0.3745, 0.6384, 0.3602], ["Ga", 0.8993, 0.3836, 0.4602], ["O", 0.3073, 0.9836, 0.3783], ["O", 0.999, 0.918, 0.5418], ["O", 0.3186, 0.4496, 0.2708], ["Al", 0.1997, 0.5508, 0.5984], ["O", 0.542, 0.5373, 0.5309], ["O", 0.6006, 0.8009, 0.5339], ["Ga", 0.1881, 0.9645, 0.4308], ["Ga", 0.7505, 0.1629, 0.604], ["Al", 0.1564, 0.1841, 0.6876], ["O", 0.7241, 0.9568, 0.3053], ["Ga", 0.6952, 0.2445, 0.3691], ["O", 0.5129, 0.7321, 0.8397], ["H", 0.3321, 0.0582, 0.2813], ["H", 0.5064, 0.9267, 0.2129], ["H", 0.6063, 0.1864, 0.2311], ["H", 0.964, 0.1983, 0.2499], ["H", 0.8421, 0.4001, 0.8625], ["H", 0.7653, 0.0073, 0.7989], ["H", 0.8562, 0.1023, 0.9225], ["H", 0.3838, 0.3763, 0.8383]]}, "definitions": "The barrier for holes is the channel's valence edge less the insulator's, and that for electrons is the insulator's conduction edge less the channel's. By our own rule, the glass's valence edge passes over one filled level for every 20 anions, which in oxides usually puts it 0.2 to 0.7 eV under the highest, and with nitrogen can put it further. Its conduction edge passes over up to as many empty levels that are spread over fewer than ten atoms.", "run_times": ["r²SCAN and HSE06 on the channel in our DFT code, 2 runs (3 to 12 atoms): 17 to 235 s each on 16 vCPUs (AMD EPYC, Intel Xeon).", "melt, quench and vibrations of the glass with PET-MAD, 6 runs (125 atoms): 1,431 to 3,516 s each on 4 vCPUs (AMD EPYC, Intel Xeon).", "r²SCAN relaxation of the glass in our DFT code, 6 runs (125 atoms): 185 to 654 s each on 16 vCPUs (AMD EPYC, Intel Xeon).", "levels of the glass in our DFT code, once with HSE06 and twice with dielectric-dependent PBE0, 6 runs (125 atoms): 289 to 630 s each on 16 vCPUs (AMD EPYC, Intel Xeon).", "melt and quench of the film with PET-MAD, 16 runs (182 atoms): 1,512 to 4,133 s each on 4 vCPUs (AMD EPYC, Intel Xeon).", "relaxation of the sheet on the film with PET-MAD and D3, 16 runs (218 atoms): 268 to 1,009 s each on 4 vCPUs (AMD EPYC, Intel Xeon).", "r²SCAN+rVV10 relaxation of the stack in our DFT code, 16 runs (218 atoms): 98 to 189 s each on 16 vCPUs (AMD EPYC, Intel Xeon)."]}